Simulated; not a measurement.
{"formula": "MgCrO4", "space_group": "Cmcm", "property": "shifts of the vibrations at Γ with pressure", "method": {"name": "harmonic modes at Γ, from force constants by perturbation theory in r²SCAN, in cells with 2% less and more volume, with the shape and atoms relaxed", "program": "The DFT code, with our own scripts for the modes and their slopes", "known_error": "In our tests on 14 insulators without moments, half of 62 measured slopes, all under 10 cm⁻¹ per GPa, were met within 0.4, and nine in ten within 1.1."}, "notes": ["A Grüneisen parameter is −d ln ν/d ln V, and a slope is that times the frequency over the bulk modulus, both at zero pressure and 0 K.", "In our tests, two codes' Grüneisen parameters differed by up to 0.15 for lines above 170 cm⁻¹, and mostly by up to 0.4 for those from 90 to 150, and none under 90 was compared. For a line near 90 cm⁻¹ that pressure softens fast, they were −5.9 and −4.4.", "Polar modes are taken at their transverse frequencies.", "The remaining notes are on the crystal's structure and ground state.", "In a chromate or an alkali metal's vanadate, the gap in r²SCAN can be too wide, as four were by 15 to 23% in our tests."], "values": {"highest_mode_slope_cm-1_per_GPa": 2.9, "highest_mode_gruneisen_parameter": 0.19, "least_gruneisen_parameter_of_modes_from_50_cm-1": -0.17, "modes": [{"frequency_cm-1": 134, "symmetry": "B3g", "allowed_in": "Raman", "gruneisen_parameter": 1.2, "slope_cm-1_per_GPa": 2.5, "kinetic_energy_and_motion": "O 61%, Cr 39%; shifts CrO₄ groups"}, {"frequency_cm-1": 156, "symmetry": "B1u", "allowed_in": "infrared", "gruneisen_parameter": 0.5, "slope_cm-1_per_GPa": 1.1, "kinetic_energy_and_motion": "O 66%, Mg 33%; turns CrO₄ groups"}, {"frequency_cm-1": 175, "symmetry": "Ag", "allowed_in": "Raman", "gruneisen_parameter": 1.18, "slope_cm-1_per_GPa": 3.1, "kinetic_energy_and_motion": "O 50%, Cr 50%; shifts CrO₄ groups"}, {"frequency_cm-1": 175, "symmetry": "B3u", "allowed_in": "infrared", "gruneisen_parameter": 0.08, "slope_cm-1_per_GPa": 0.2, "kinetic_energy_and_motion": "O 90%; turns CrO₄ groups"}, {"frequency_cm-1": 176, "symmetry": "B1g", "allowed_in": "Raman", "gruneisen_parameter": 0.94, "slope_cm-1_per_GPa": 2.5, "kinetic_energy_and_motion": "O 62%, Cr 38%; shifts CrO₄ groups"}, {"frequency_cm-1": 181, "symmetry": "B1g", "allowed_in": "Raman", "gruneisen_parameter": 1.29, "slope_cm-1_per_GPa": 3.5, "kinetic_energy_and_motion": "O 89%; turns CrO₄ groups"}, {"frequency_cm-1": 209, "symmetry": "Au", "allowed_in": "neither Raman nor infrared", "gruneisen_parameter": -0.17, "slope_cm-1_per_GPa": -0.5, "kinetic_energy_and_motion": "O 64%, Mg 36%; turns CrO₄ groups"}, {"frequency_cm-1": 243, "symmetry": "B2g", "allowed_in": "Raman", "gruneisen_parameter": 1.86, "slope_cm-1_per_GPa": 6.7, "kinetic_energy_and_motion": "O 100%; turns CrO₄ groups"}, {"frequency_cm-1": 250, "symmetry": "Au", "allowed_in": "neither Raman nor infrared", "gruneisen_parameter": 1.84, "slope_cm-1_per_GPa": 6.9, "kinetic_energy_and_motion": "Mg 57%, O 43%"}, {"frequency_cm-1": 250, "symmetry": "B1u", "allowed_in": "infrared", "gruneisen_parameter": 1.02, "slope_cm-1_per_GPa": 3.8, "kinetic_energy_and_motion": "Mg 76%"}, {"frequency_cm-1": 301, "symmetry": "B3g", "allowed_in": "Raman", "gruneisen_parameter": 1.28, "slope_cm-1_per_GPa": 5.7, "kinetic_energy_and_motion": "O 81%, Cr 19%; turns CrO₄ groups"}, {"frequency_cm-1": 301, "symmetry": "B3u", "allowed_in": "infrared", "gruneisen_parameter": 2.54, "slope_cm-1_per_GPa": 11.4, "kinetic_energy_and_motion": "Mg 72%, O 26%; stretches Mg–O"}, {"frequency_cm-1": 313, "symmetry": "B2u", "allowed_in": "infrared", "gruneisen_parameter": 0.84, "slope_cm-1_per_GPa": 3.9, "kinetic_energy_and_motion": "Mg 72%, O 22%; stretches Mg–O"}, {"frequency_cm-1": 360, "symmetry": "B1u", "allowed_in": "infrared", "gruneisen_parameter": 1.71, "slope_cm-1_per_GPa": 9.2, "kinetic_energy_and_motion": "Mg 59%, O 38%; stretches Mg–O"}, {"frequency_cm-1": 383, "symmetry": "Ag", "allowed_in": "Raman", "gruneisen_parameter": 0.26, "slope_cm-1_per_GPa": 1.5, "kinetic_energy_and_motion": "O 97%; bends CrO₄ groups"}, {"frequency_cm-1": 388, "symmetry": "B3u", "allowed_in": "infrared", "gruneisen_parameter": 0.1, "slope_cm-1_per_GPa": 0.6, "kinetic_energy_and_motion": "O 75%, Cr 24%; bends CrO₄ groups"}, {"frequency_cm-1": 388, "symmetry": "B2u", "allowed_in": "infrared", "gruneisen_parameter": 0.43, "slope_cm-1_per_GPa": 2.5, "kinetic_energy_and_motion": "Mg 61%, O 23%, Cr 16%"}, {"frequency_cm-1": 398, "symmetry": "B2g", "allowed_in": "Raman", "gruneisen_parameter": 0.7, "slope_cm-1_per_GPa": 4.1, "kinetic_energy_and_motion": "O 100%; bends CrO₄ groups"}, {"frequency_cm-1": 414, "symmetry": "B2u", "allowed_in": "infrared", "gruneisen_parameter": 1.21, "slope_cm-1_per_GPa": 7.5, "kinetic_energy_and_motion": "O 61%, Mg 35%; bends CrO₄ groups"}, {"frequency_cm-1": 416, "symmetry": "B1g", "allowed_in": "Raman", "gruneisen_parameter": 0.25, "slope_cm-1_per_GPa": 1.6, "kinetic_energy_and_motion": "O 85%, Cr 15%; bends CrO₄ groups"}, {"frequency_cm-1": 419, "symmetry": "Au", "allowed_in": "neither Raman nor infrared", "gruneisen_parameter": 1.6, "slope_cm-1_per_GPa": 10.0, "kinetic_energy_and_motion": "O 93%; bends CrO₄ groups"}, {"frequency_cm-1": 419, "symmetry": "Ag", "allowed_in": "Raman", "gruneisen_parameter": 0.1, "slope_cm-1_per_GPa": 0.6, "kinetic_energy_and_motion": "O 85%, Cr 15%; bends CrO₄ groups"}, {"frequency_cm-1": 429, "symmetry": "B2u", "allowed_in": "infrared", "gruneisen_parameter": 0.38, "slope_cm-1_per_GPa": 2.4, "kinetic_energy_and_motion": "O 80%; bends CrO₄ groups"}, {"frequency_cm-1": 442, "symmetry": "B3g", "allowed_in": "Raman", "gruneisen_parameter": 0.81, "slope_cm-1_per_GPa": 5.4, "kinetic_energy_and_motion": "O 90%; bends CrO₄ groups"}, {"frequency_cm-1": 446, "symmetry": "B1u", "allowed_in": "infrared", "gruneisen_parameter": 1.06, "slope_cm-1_per_GPa": 7.1, "kinetic_energy_and_motion": "O 74%; bends CrO₄ groups"}, {"frequency_cm-1": 820, "symmetry": "B1g", "allowed_in": "Raman", "gruneisen_parameter": 0.47, "slope_cm-1_per_GPa": 5.7, "kinetic_energy_and_motion": "O 64%, Cr 36%; stretches Cr–O antisymmetrically"}, {"frequency_cm-1": 844, "symmetry": "B3u", "allowed_in": "infrared", "gruneisen_parameter": 0.44, "slope_cm-1_per_GPa": 5.5, "kinetic_energy_and_motion": "O 64%, Cr 36%; stretches Cr–O antisymmetrically"}, {"frequency_cm-1": 870, "symmetry": "B2u", "allowed_in": "infrared", "gruneisen_parameter": 0.45, "slope_cm-1_per_GPa": 5.8, "kinetic_energy_and_motion": "O 86%; stretches Cr–O"}, {"frequency_cm-1": 872, "symmetry": "Ag", "allowed_in": "Raman", "gruneisen_parameter": 0.45, "slope_cm-1_per_GPa": 5.9, "kinetic_energy_and_motion": "O 83%, Cr 17%; stretches Cr–O"}, {"frequency_cm-1": 976, "symmetry": "B1u", "allowed_in": "infrared", "gruneisen_parameter": 0.19, "slope_cm-1_per_GPa": 2.8, "kinetic_energy_and_motion": "O 68%, Cr 32%; stretches Cr–O antisymmetrically"}, {"frequency_cm-1": 985, "symmetry": "Ag", "allowed_in": "Raman", "gruneisen_parameter": 0.16, "slope_cm-1_per_GPa": 2.4, "kinetic_energy_and_motion": "O 84%, Cr 16%; stretches Cr–O"}, {"frequency_cm-1": 999, "symmetry": "B2u", "allowed_in": "infrared", "gruneisen_parameter": 0.16, "slope_cm-1_per_GPa": 2.4, "kinetic_energy_and_motion": "O 82%, Cr 17%; stretches Cr–O"}, {"frequency_cm-1": 1015, "symmetry": "B3g", "allowed_in": "Raman", "gruneisen_parameter": 0.19, "slope_cm-1_per_GPa": 2.9, "kinetic_energy_and_motion": "O 68%, Cr 32%; stretches Cr–O antisymmetrically"}], "bulk_modulus_GPa": 67, "percent_change_of_axes_for_1_percent_of_volume": {"a": 0.1, "b": 0.4, "c": 0.5}}, "structure": {"cell": {"a": 5.485, "b": 8.314, "c": 6.345}, "sites": [["Mg", "4a", 0, 0, 0], ["Cr", "4c", 0, 0.3587, 0.25], ["O", "8f", 0, 0.2467, 0.0438], ["O", "8g", 0.2479, 0.973, 0.25]], "relaxed_in": "r²SCAN", "starting_structure": "a calculated one from the Materials Project"}, "ground_state": {"method": "r²SCAN", "program": "dft", "energy_above_hull_meV_per_atom": 0, "magnetic_order": "none"}, "notes_on_the_results": {"notes": ["A separate calculation of its harmonic spectrum, by frozen waves, found no imaginary mode at its own wavevectors."]}, "run_times": {"this_property": ["r²SCAN relaxation in a fixed cell, 6 runs (12 atoms, 288 k-points): from 5 s (2 steps) to 11 s (4 steps) on 16 vCPUs (AMD EPYC), summing to 47 s.", "r²SCAN DFPT Γ-point phonons with their ground state, 3 runs (12 atoms, 128 k-points): 19 to 26 s each on 16 vCPUs (AMD EPYC), summing to 68 s.", "Together these used 31 vCPU-minutes."]}}